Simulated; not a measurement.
{"series": "A metal's adatom takes a ligand from the terrace and desorbs (the metal and its face: Ru on RuAl(110); the element that it takes: F; its other ligands, which are O atoms: 0; the atoms of that element on the cell's terrace: 1)", "what_changes": "the atoms of that element that it already has", "about": "These values are gathered from the members' own records, and the series may have further members that aren't given here. A pair of members is compared in the methods that have both. The methods disagree on it if two put it in opposite orders, each by more than any stated margin, and it's otherwise too close to tell if one is within that margin. Signs are counted likewise. A percentage is null where the mean size is within the margin. Agreement between methods doesn't show that they're right.", "quantities": [{"quantity": "the barrier to the ligand's uptake, from the lowest earlier minimum, in eV", "methods_and_checks": ["Plane-wave PAW DFT on slabs in the DFT code, with no zero-point terms. A learned potential proposed the structures, r²SCAN+rVV10 converged them, and any other method is a single point on those. This sort of step hasn't been checked against measurements. In a related check of 14 measured bonds of H, O, Cl and I atoms to metals, r²SCAN+rVV10 overbound by a mean 12% (28% in the four with a halogen), where RPBE erred by 5%. RPBE has no dispersion term, so can put a state that dispersion binds, as it does a large adsorbed molecule, far too high. The methods' agreement is therefore also counted without it. Each member's path starts from just one arrangement. So a difference of several tenths of an eV, or as much as a barrier itself, may only reflect the side from which the ligand comes, or a missed path."], "members": [{"member": "0", "note": "Its own record lists a doubt.", "r²SCAN+rVV10": 0.34, "rev-vdW-DF2": 0.17, "RPBE": 0.09}, {"member": "1", "note": "Its own record lists a doubt. Its path ends 0.92 eV above the lowest adsorbed product found.", "r²SCAN+rVV10": 1.05, "rev-vdW-DF2": 0.96, "RPBE": 0.74}, {"member": "2", "note": "Its own record lists a doubt. The barrier counts from before a move of 1.6 Å to the path's start, whose own saddle wasn't located. Its path ends 0.60 eV above the lowest adsorbed product found. ", "r²SCAN+rVV10": 0.95, "rev-vdW-DF2": 0.9, "RPBE": 0.86}, {"member": "3", "note": "Its own record lists a doubt. The barrier counts from before a move of 1.6 Å to the path's start, whose own saddle wasn't located. Its path ends 0.59 eV above the lowest adsorbed product found. ", "r²SCAN+rVV10": 1.23, "rev-vdW-DF2": 1.15, "RPBE": 1.04}, {"member": "4", "note": "No path was found. It counts from a form of the surface 0.14 eV below the prepared one."}], "agreement": {"margin": 0.03, "all methods but RPBE": {"on_each_member's_sign": {"agree": 4, "disagree": 0}, "on_each_pair's_order": {"agree": 6, "disagree": 0}}, "all methods": {"on_each_member's_sign": {"agree": 4, "disagree": 0}, "on_each_pair's_order": {"agree": 5, "disagree": 1}}, "rev-vdW-DF2 against r²SCAN+rVV10": {"on_each_member's_sign": {"agree": 4, "disagree": 0}, "on_each_pair's_order": {"agree": 6, "disagree": 0}, "mean_difference": -0.0975, "mean_absolute_difference_as_percent_of_the_mean_size": 10.9, "mean_absolute_difference_in_changes_between_members_as_percent_of_their_mean_size": 13.4}, "RPBE against r²SCAN+rVV10": {"on_each_member's_sign": {"agree": 4, "disagree": 0}, "on_each_pair's_order": {"agree": 5, "disagree": 1}, "mean_difference": -0.21, "mean_absolute_difference_as_percent_of_the_mean_size": 23.5, "mean_absolute_difference_in_changes_between_members_as_percent_of_their_mean_size": 26.0}}}, {"quantity": "the reaction energy of the ligand's uptake, to the lowest adsorbed product found, in eV", "methods_and_checks": ["Plane-wave PAW DFT on slabs in the DFT code, with no zero-point terms. A learned potential proposed the structures, r²SCAN+rVV10 converged them, and any other method is a single point on those. This sort of step hasn't been checked against measurements. In a related check of 14 measured bonds of H, O, Cl and I atoms to metals, r²SCAN+rVV10 overbound by a mean 12% (28% in the four with a halogen), where RPBE erred by 5%. RPBE has no dispersion term, so can put a state that dispersion binds, as it does a large adsorbed molecule, far too high. The methods' agreement is therefore also counted without it."], "members": [{"member": "0", "note": "Its own record lists a doubt.", "r²SCAN+rVV10": -0.18, "rev-vdW-DF2": -0.33, "RPBE": -0.54}, {"member": "1", "note": "Its own record lists a doubt.", "r²SCAN+rVV10": 0.1, "rev-vdW-DF2": 0.01, "RPBE": 0.14}, {"member": "2", "note": "Its own record lists a doubt.", "r²SCAN+rVV10": 0.21, "rev-vdW-DF2": 0.12, "RPBE": -0.06}, {"member": "3", "note": "Its own record lists a doubt.", "r²SCAN+rVV10": 0.48, "rev-vdW-DF2": 0.54, "RPBE": 0.62}, {"member": "4", "note": "Its own record lists a doubt. It counts from a form of the surface 0.14 eV below the prepared one.", "r²SCAN+rVV10": 1.29, "rev-vdW-DF2": 1.22, "RPBE": 1.08}], "agreement": {"margin": 0.03, "all methods but RPBE": {"on_each_member's_sign": {"agree": 4, "disagree": 0, "too_close_to_tell": 1}, "on_each_pair's_order": {"agree": 10, "disagree": 0}}, "all methods": {"on_each_member's_sign": {"agree": 3, "disagree": 1, "too_close_to_tell": 1}, "on_each_pair's_order": {"agree": 9, "disagree": 1}}, "rev-vdW-DF2 against r²SCAN+rVV10": {"on_each_member's_sign": {"agree": 4, "disagree": 0, "too_close_to_tell": 1}, "on_each_pair's_order": {"agree": 10, "disagree": 0}, "mean_difference": -0.068, "mean_absolute_difference_as_percent_of_the_mean_size": 20.4, "mean_absolute_difference_in_changes_between_members_as_percent_of_their_mean_size": 13.3}, "RPBE against r²SCAN+rVV10": {"on_each_member's_sign": {"agree": 4, "disagree": 1}, "on_each_pair's_order": {"agree": 9, "disagree": 1}, "mean_difference": -0.132, "mean_absolute_difference_as_percent_of_the_mean_size": 45.1, "mean_absolute_difference_in_changes_between_members_as_percent_of_their_mean_size": 39.5}}}, {"quantity": "the desorption energy of the lowest adsorbed product found, in eV", "methods_and_checks": ["Plane-wave PAW DFT on slabs in the DFT code, with no zero-point terms. A learned potential proposed the structures, r²SCAN+rVV10 converged them, and any other method is a single point on those. This sort of step hasn't been checked against measurements. In a related check of 14 measured bonds of H, O, Cl and I atoms to metals, r²SCAN+rVV10 overbound by a mean 12% (28% in the four with a halogen), where RPBE erred by 5%. RPBE has no dispersion term, so can put a state that dispersion binds, as it does a large adsorbed molecule, far too high. The methods' agreement is therefore also counted without it."], "members": [{"member": "0", "note": "Its own record lists a doubt.", "r²SCAN+rVV10": 5.61, "rev-vdW-DF2": 5.9, "RPBE": 4.87}, {"member": "1", "note": "Its own record lists a doubt.", "r²SCAN+rVV10": 4.44, "rev-vdW-DF2": 4.78, "RPBE": 3.4}, {"member": "2", "note": "Its own record lists a doubt.", "r²SCAN+rVV10": 5.19, "rev-vdW-DF2": 5.32, "RPBE": 3.95}, {"member": "3", "note": "Its own record lists a doubt.", "r²SCAN+rVV10": 5.21, "rev-vdW-DF2": 5.17, "RPBE": 3.49}, {"member": "4", "note": "Its own record lists a doubt.", "r²SCAN+rVV10": 5.48, "rev-vdW-DF2": 5.26, "RPBE": 3.64}], "agreement": {"margin": 0.03, "all methods but RPBE": {"on_each_member's_sign": {"agree": 5, "disagree": 0}, "on_each_pair's_order": {"agree": 8, "disagree": 1, "too_close_to_tell": 1}}, "all methods": {"on_each_member's_sign": {"agree": 5, "disagree": 0}, "on_each_pair's_order": {"agree": 8, "disagree": 1, "too_close_to_tell": 1}}, "rev-vdW-DF2 against r²SCAN+rVV10": {"on_each_member's_sign": {"agree": 5, "disagree": 0}, "on_each_pair's_order": {"agree": 8, "disagree": 1, "too_close_to_tell": 1}, "mean_difference": 0.1, "mean_absolute_difference_as_percent_of_the_mean_size": 3.9, "mean_absolute_difference_in_changes_between_members_as_percent_of_their_mean_size": 55.1}, "RPBE against r²SCAN+rVV10": {"on_each_member's_sign": {"agree": 5, "disagree": 0}, "on_each_pair's_order": {"agree": 8, "disagree": 1, "too_close_to_tell": 1}, "mean_difference": -1.32, "mean_absolute_difference_as_percent_of_the_mean_size": 25.4, "mean_absolute_difference_in_changes_between_members_as_percent_of_their_mean_size": 109.5}}}, {"quantity": "the reaction energy, to the product in the gas, in eV", "methods_and_checks": ["Plane-wave PAW DFT on slabs in the DFT code, with no zero-point terms. A learned potential proposed the structures, r²SCAN+rVV10 converged them, and any other method is a single point on those. This sort of step hasn't been checked against measurements. In a related check of 14 measured bonds of H, O, Cl and I atoms to metals, r²SCAN+rVV10 overbound by a mean 12% (28% in the four with a halogen), where RPBE erred by 5%. RPBE has no dispersion term, so can put a state that dispersion binds, as it does a large adsorbed molecule, far too high. The methods' agreement is therefore also counted without it."], "members": [{"member": "0", "note": "Its own record lists a doubt.", "r²SCAN+rVV10": 5.43, "rev-vdW-DF2": 5.57, "RPBE": 4.34}, {"member": "1", "note": "Its own record lists a doubt.", "r²SCAN+rVV10": 4.54, "rev-vdW-DF2": 4.8, "RPBE": 3.55}, {"member": "2", "note": "Its own record lists a doubt.", "r²SCAN+rVV10": 5.4, "rev-vdW-DF2": 5.43, "RPBE": 3.9}, {"member": "3", "note": "Its own record lists a doubt.", "r²SCAN+rVV10": 5.69, "rev-vdW-DF2": 5.72, "RPBE": 4.12}, {"member": "4", "note": "Its own record lists a doubt. It counts from a form of the surface 0.14 eV below the prepared one.", "r²SCAN+rVV10": 6.77, "rev-vdW-DF2": 6.48, "RPBE": 4.73}], "agreement": {"margin": 0.03, "all methods but RPBE": {"on_each_member's_sign": {"agree": 5, "disagree": 0}, "on_each_pair's_order": {"agree": 9, "disagree": 0, "too_close_to_tell": 1}}, "all methods": {"on_each_member's_sign": {"agree": 5, "disagree": 0}, "on_each_pair's_order": {"agree": 8, "disagree": 1, "too_close_to_tell": 1}}, "rev-vdW-DF2 against r²SCAN+rVV10": {"on_each_member's_sign": {"agree": 5, "disagree": 0}, "on_each_pair's_order": {"agree": 9, "disagree": 0, "too_close_to_tell": 1}, "mean_difference": 0.034, "mean_absolute_difference_as_percent_of_the_mean_size": 2.7, "mean_absolute_difference_in_changes_between_members_as_percent_of_their_mean_size": 25.5}, "RPBE against r²SCAN+rVV10": {"on_each_member's_sign": {"agree": 5, "disagree": 0}, "on_each_pair's_order": {"agree": 8, "disagree": 1, "too_close_to_tell": 1}, "mean_difference": -1.44, "mean_absolute_difference_as_percent_of_the_mean_size": 25.8, "mean_absolute_difference_in_changes_between_members_as_percent_of_their_mean_size": 54.3}}}]}